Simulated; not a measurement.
{"formula": "V3Cr3Si2", "space_group": "R32", "property": "optical response and colour of a metal", "method": {"name": "r²SCAN", "program": "dft", "known_error": "In our tests on 21 metals, its reflectance near 633 nm missed the measured one by 4 percentage points in the median, but by 19 to 28 in copper, TiN and AuAl₂, and in an earlier test by 38 in VN."}, "notes": ["The spectrum is that of independent particles, without local fields or spin–orbit coupling. The free electrons' damping isn't calculated, but taken as 0.1 eV. The transitions between bands are smeared by 0.1 eV, and their lifetimes, which would smooth peaks and dips, are left out.", "A reflectance is a flat surface's at normal incidence, and the colour is that of its mirror reflection in daylight. They and ε are means over polarisations. The film is free-standing and has that mean ε, and the sunlight is AM1.5G. The sphere is far smaller than the wavelength, and a value for a range is a mean over photon energy.", "The lowest plasmon is taken as the first energy at which ε₁ rises through zero with an ε₂ under 2, or under 5 if that zero is sharp. The strongest peak of energy loss can lie far higher. Over 8 eV ε₁ often grazes zero, so the plasmon can be many eV wide, and another zero could have counted. Its energy hasn't been tested against measurement.", "The remaining notes are on the crystal's structure and ground state.", "r²SCAN puts the magnetic metals Cr, Fe and Co too low in energy beside many of their compounds, so one that has been made can seem unstable, most of all where that element is among its competing phases."], "structure": {"cell": {"a": 6.46, "c": 7.923}, "sites": [["V", "9d", 0.7499, 0, 0], ["Cr", "9e", 0.2499, 0, 0.5], ["Si", "6c", 0, 0, 0.2509]], "relaxed_in": "r²SCAN", "starting_structure": "a calculated one from the Materials Project"}, "values": {"unscreened_plasma_energy_of_free_electrons_eV": 2.98, "polarisation_of_plasmon_and_onset": "none, as they are those of the mean ε", "lowest_plasmon_eV": 21.42, "interband_onset_eV": null, "reflectance_percent": {"450 nm": 62, "550 nm": 61, "633 nm": 64, "650 nm": 64}, "permittivity_at_633_nm": {"ε1": 0.43, "ε2": 39}, "interband_ε2": {"0.5 eV": 71, "0.75 eV": 64, "1 eV": 54, "1.25 eV": 45, "1.5 eV": 40, "2 eV": 38, "3 eV": 24, "5 eV": 8.9}, "colour_CIELAB": {"L*": 83, "a*": 2, "b*": 0, "C*": 2}, "sunlight_absorbed_by_an_opaque_piece_percent": 37, "daylight_through_a_10_nm_film_percent": 12, "width_of_hyperbolic_range_eV": 0.0, "absorption_of_a_small_sphere_in_water_um2_per_um3": {"400 to 700 nm": 8.7, "700 to 1350 nm": 2.9}, "mean_interband_ε2_from_800_to_2500_nm": 54}, "ground_state": {"method": "r²SCAN", "program": "dft", "energy_above_hull_meV_per_atom": 5, "magnetic_order": "none"}, "notes_on_the_results": {"notes": ["The mean ε₁ first rises through zero at 0.35 eV, but with an ε₂ of 102 that is too damped to count as a plasmon. The lowest zero that is sharp, or has little loss, is the plasmon at 21.42 eV.", "The mean ε₂ of the transitions between bands is already over 1 at 0.3 eV, the lowest energy that is looked at, so no onset is given. A clear window, in which it stays under 1 just above the plasmon, is looked for only where the plasmon lies under 5 eV.", "At 633 nm, depending on the polarisation, it reflects 64% across c and 62% along c, a contrast of 2 points.", "The absorption of a small sphere of it in water has no strong, clear peak between 0.5 and 5 eV, but rises to 60 μm² per μm³ by 5 eV. The sphere's plasmon needs ε₁ near −3.5 and a small ε₂.", "From 1.97 eV to 2.51 eV, ε₁ is negative for one polarisation and positive for another. But to count as hyperbolic it has to be larger in size than ε₂ in both, and no such range is 0.05 eV wide. Within that stretch it comes nearest at 2.44 eV, where ε is −3.1 + 32i across c and 3.3 + 33i along c."]}, "run_times": {"this_property": ["r²SCAN single point with independent-particle optics (8 atoms, 686 k-points, 62 empty bands, k·p interpolation between the k-points): 16 min on 4 vCPUs (AMD EPYC)."]}}